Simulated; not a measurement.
{"formula": "Nb3Mo2", "space_group": "I4/mmm", "property": "Bader charges", "method": {"name": "r²SCAN, with Bader's analysis of the density", "program": "our DFT code", "known_error": "In our tests on over 100 crystals, our DFT code's and VASP's mean charges of an element differed by 0.01 e in the median, and by about 0.3 e at most, in perchlorates, where our DFT code's match a calculation with all the electrons."}, "notes": ["Sites are numbered by element in the order of the structure's list, and are given only where an element's atoms differ by 0.05 e or more.", "A Bader charge is not an oxidation state: in a salt it's usually smaller, and in an alloy it also counts how the atoms share the space.", "Our own script averages the atoms' charges, and gives any maximum of the density on a bond between two like atoms of a non-metal or metalloid to those atoms.", "Electrons between the atoms, as in an electride, count as an atom's unless the density has a maximum there."], "values": {"mean_charges_e": {"Nb": 0.41, "Mo": -0.61}, "charges_of_unlike_sites_e": {"Nb1": 0.58, "Nb2": 0.32}, "mean_basin_volumes_Å3": {"Nb": 15.9, "Mo": 18.4}}, "structure": {"cell": {"a": 3.231, "c": 16.217}, "sites": [["Nb", "2a", 0, 0, 0], ["Nb", "4e", 0, 0, 0.1959], ["Mo", "4e", 0, 0, 0.4]], "relaxed_in": "r²SCAN", "starting_structure": "a calculated one from the Alexandria database"}, "ground_state": {"method": "r²SCAN", "program": "our DFT code", "energy_above_hull_meV_per_atom": 0, "magnetic_order": "none"}, "run_times": {"this_property": ["Our DFT code, r²SCAN single point with Bader charges (5 atoms, 1,125 k-points): 11 s on 4 vCPUs (AMD EPYC)."]}}